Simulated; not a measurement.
{"material": "amorphous Al₀.₉Ti₀.₁O₁.₅₅ on GaN", "family": "amorphous insulators on GaN and silicon carbide", "design": {"channel": "GaN", "host": "Al", "guest": "Ti", "share": 0.1, "nitrogen": 0}, "what": "one cell of amorphous Al₀.₉Ti₀.₁O₁.₅₅", "formula": "Al44Ti5O76", "method": "Quenched from the melt with the learned potential PET-MAD, which also gave the vibrations, and relaxed with its cell in r²SCAN (our DFT code). The gap with vibrations is from one snapshot, so its difference from the gap at rest is noisy. A gap is at Γ. It passes over one filled level for every 20 anions, and up to as many empty ones that are spread over fewer than ten atoms. Our DFT code is version 0.2.0, and VASP is version 6.6.1, in our patched build r10. PET-MAD gives forces in two ways, as the gradient of its energy and by a quicker direct prediction, which needn't agree with it. This cell was quenched with the gradient, and the glasses in the method's own check against measurements with the direct forces. The optical permittivity is from r²SCAN in VASP.", "check_against_measurements": {"summary": "Barriers for holes were compared with 18 photoemission values from three groups, mostly of simple oxides on GaN. A change of insulator within one group's values was 0.63 eV off, against 1.03 eV for predicting no change, but among the metal oxides alone it was hardly better than predicting no change. Barriers for electrons failed the same check (1.6 eV off, no better than no change), and oxynitrides, the interface's own dipole and the other properties are unchecked.", "properties": {"barrier for holes": {"bar": "missed, with an error in a change of 0.63 eV, where 0.5 was allowed and predicting no change gives 1.03", "least_change_taken_as_resolved": "0.65 eV"}}, "failed": {"barrier for electrons": "an error in a change of 1.63 eV, against a bar of 0.50 and 1.60 for predicting no change"}}, "known_limit": "Against 12 measured cases on GaN and SiC, ten of this method's conduction edges were within about 0.8 eV, as often high as low. MgO's was about 3 eV too low, and that of an oxide of Al and Ti 1.5 eV too high. So a change in the barrier for electrons between insulators was no better than predicting none.", "caveats": ["By our own rule, a cell is partly crystallised if its cations' strongest Bragg peak is over half a perfect crystal's. Glassy ones have 0.15 to 0.4 of it, and some lie between.", "The hybrid's gaps of these glasses can miss those of real films by about 2 eV either way. Silica's is 9.9 eV against a measured 8.9 (Afanas'ev and Stesmans, 2000), and MgO's barriers on GaN are 2.3 eV for holes and 0.1 for electrons, against a measured 1.2 and 2.8 (Supardan and colleagues, 2019)."], "quench_ps": 14.1, "partly_crystallised": false, "density_g_cm3": 2.944, "optical_permittivity_zz": 2.767, "gap_ev": {"r2scan": 4.196, "hse06": 5.574, "dielectric_dependent_pbe0": 7.537, "dielectric_dependent_pbe0_with_vibrations": 7.228}, "cations": {"Al": {"anions_around": 4.455, "median_bond_angstrom": 1.794}, "Ti": {"anions_around": 4.8, "median_bond_angstrom": 1.898}}, "largest_force_left_ev_angstrom": 0.059, "structure_from_learned_potential": {"lattice_angstrom": [[11.464, 0.0, 0.0], [0.0, 11.464, 0.0], [0.0, 0.0, 11.464]], "sites_fractional": [["O", 0.6236, 0.9953, 0.639], ["O", 0.7805, 0.373, 0.3137], ["Ti", 0.1732, 0.5087, 0.9748], ["O", 0.1295, 0.2279, 0.9892], ["Al", 0.8047, 0.6938, 0.4614], ["O", 0.99, 0.4764, 0.3495], ["O", 0.3216, 0.2727, 0.7497], ["Al", 0.1626, 0.6037, 0.6821], ["Al", 0.9308, 0.0783, 0.4589], ["O", 0.9099, 0.6739, 0.8793], ["O", 0.5523, 0.3217, 0.3443], ["O", 0.211, 0.4985, 0.7771], ["Al", 0.7899, 0.3107, 0.4601], ["Al", 0.9059, 0.5213, 0.8947], ["O", 0.4093, 0.4461, 0.2067], ["Al", 0.6555, 0.1519, 0.6414], ["O", 0.5129, 0.2033, 0.1737], ["Ti", 0.787, 0.7572, 0.93], ["O", 0.6989, 0.8005, 0.4951], ["Al", 0.5776, 0.5417, 0.8021], ["O", 0.3982, 0.875, 0.6429], ["O", 0.6849, 0.597, 0.8959], ["O", 0.0827, 0.5259, 0.574], ["Al", 0.6688, 0.9582, 0.9828], ["O", 0.807, 0.1216, 0.7182], ["O", 0.142, 0.3108, 0.5434], ["Al", 0.8355, 0.7745, 0.2071], ["O", 0.0814, 0.0698, 0.1303], ["O", 0.1887, 0.8734, 0.2709], ["O", 0.0478, 0.0064, 0.3933], ["O", 0.695, 0.2811, 0.0912], ["Al", 0.5755, 0.5271, 0.5478], ["Al", 0.0181, 0.3908, 0.6324], ["O", 0.526, 0.639, 0.0508], ["O", 0.2239, 0.4677, 0.3694], ["O", 0.796, 0.0096, 0.4706], ["Al", 0.0629, 0.8366, 0.3826], ["Al", 0.5709, 0.1702, 0.037], ["O", 0.1394, 0.6902, 0.3783], ["O", 0.1109, 0.2642, 0.3043], ["Al", 0.7571, 0.1899, 0.846], ["O", 0.4835, 0.6701, 0.7981], ["Al", 0.2151, 0.3176, 0.4094], ["O", 0.956, 0.2964, 0.1444], ["O", 0.0322, 0.4371, 0.9328], ["O", 0.6724, 0.2471, 0.5242], ["Al", 0.2224, 0.8287, 0.6596], ["O", 0.628, 0.2345, 0.7725], ["Al", 0.2009, 0.2279, 0.6632], ["O", 0.0194, 0.0766, 0.854], ["Al", 0.3323, 0.4154, 0.8099], ["O", 0.2814, 0.2489, 0.1554], ["Al", 0.6474, 0.2641, 0.2397], ["Al", 0.6866, 0.5719, 0.0502], ["O", 0.4568, 0.2293, 0.9472], ["O", 0.2796, 0.0793, 0.9679], ["O", 0.3771, 0.8406, 0.9504], ["O", 0.74, 0.8922, 0.2206], ["O", 0.21, 0.8885, 0.7966], ["O", 0.375, 0.7912, 0.4135], ["O", 0.8496, 0.6501, 0.6063], ["Al", 0.2716, 0.5094, 0.2275], ["Al", 0.8103, 0.5081, 0.6425], ["O", 0.2421, 0.0969, 0.5992], ["O", 0.6227, 0.8267, 0.9146], ["O", 0.1282, 0.8944, 0.0159], ["Al", 0.2702, 0.7527, 0.314], ["Al", 0.0259, 0.2785, 0.8861], ["O", 0.4809, 0.4277, 0.8093], ["O", 0.8709, 0.2685, 0.9138], ["O", 0.7054, 0.5426, 0.4613], ["Al", 0.1234, 0.2177, 0.1524], ["Ti", 0.6935, 0.99, 0.333], ["O", 0.2903, 0.3932, 0.9571], ["Al", 0.2207, 0.8106, 0.9257], ["Al", 0.8335, 0.3293, 0.0533], ["Al", 0.726, 0.5256, 0.3092], ["O", 0.5187, 0.6694, 0.5555], ["O", 0.9761, 0.8339, 0.2316], ["O", 0.2005, 0.6612, 0.9488], ["O", 0.0792, 0.7311, 0.6935], ["Ti", 0.5273, 0.7808, 0.4186], ["O", 0.0038, 0.0711, 0.5973], ["O", 0.4766, 0.4175, 0.5476], ["Al", 0.1357, 0.0218, 0.5258], ["Al", 0.7436, 0.9165, 0.5844], ["O", 0.3345, 0.6499, 0.2203], ["Al", 0.4963, 0.7412, 0.9386], ["Al", 0.4049, 0.996, 0.9339], ["O", 0.9079, 0.2211, 0.4135], ["O", 0.8685, 0.8917, 0.6833], ["O", 0.5553, 0.6761, 0.308], ["Al", 0.0896, 0.9184, 0.164], ["O", 0.7775, 0.6997, 0.0823], ["O", 0.5536, 0.9428, 0.3817], ["O", 0.911, 0.4665, 0.7504], ["O", 0.6398, 0.5124, 0.185], ["O", 0.8754, 0.3926, 0.5579], ["O", 0.8139, 0.657, 0.3091], ["O", 0.7134, 0.1334, 0.2823], ["O", 0.0714, 0.2846, 0.7394], ["Al", 0.462, 0.0136, 0.6518], ["Al", 0.4886, 0.5878, 0.1951], ["Al", 0.9498, 0.766, 0.6281], ["O", 0.2857, 0.6845, 0.6455], ["Al", 0.9362, 0.0351, 0.7315], ["O", 0.3537, 0.2581, 0.3949], ["O", 0.94, 0.7868, 0.4717], ["O", 0.4488, 0.059, 0.7976], ["O", 0.1572, 0.8738, 0.5285], ["O", 0.4883, 0.1657, 0.6045], ["O", 0.817, 0.904, 0.9693], ["O", 0.8177, 0.4775, 0.0194], ["Al", 0.4301, 0.7255, 0.6638], ["Al", 0.4706, 0.2215, 0.7885], ["O", 0.6962, 0.1064, 0.9546], ["O", 0.1597, 0.4923, 0.1293], ["Al", 0.4144, 0.2922, 0.2493], ["Al", 0.4958, 0.2818, 0.4848], ["Al", 0.1034, 0.5502, 0.4217], ["Al", 0.3049, 0.238, 0.0009], ["Ti", 0.9618, 0.3338, 0.3001], ["Al", 0.1226, 0.0504, 0.9707], ["O", 0.662, 0.5111, 0.6779], ["O", 0.5277, 0.0113, 0.0301]]}, "structure_after_r2scan": {"lattice_angstrom": [[11.315, -0.101, -0.244], [-0.101, 11.288, 0.126], [-0.244, 0.126, 11.677]], "sites_fractional": [["O", 0.6303, 0.989, 0.6281], ["O", 0.7734, 0.3803, 0.3142], ["Ti", 0.1748, 0.5054, 0.9773], ["O", 0.1308, 0.2278, 0.9912], ["Al", 0.8093, 0.6938, 0.4577], ["O", 0.9891, 0.4796, 0.3499], ["O", 0.3221, 0.2733, 0.7568], ["Al", 0.1675, 0.5974, 0.6808], ["Al", 0.9348, 0.0839, 0.4581], ["O", 0.9093, 0.6732, 0.8765], ["O", 0.5525, 0.3285, 0.3451], ["O", 0.2137, 0.4992, 0.7848], ["Al", 0.7829, 0.3128, 0.4577], ["Al", 0.9075, 0.5186, 0.8896], ["O", 0.401, 0.4466, 0.2072], ["Al", 0.6428, 0.143, 0.6406], ["O", 0.5122, 0.2145, 0.1727], ["Ti", 0.7914, 0.7591, 0.9304], ["O", 0.7012, 0.7989, 0.4852], ["Al", 0.5772, 0.545, 0.7994], ["O", 0.383, 0.8822, 0.6477], ["O", 0.679, 0.6011, 0.8985], ["O", 0.0874, 0.517, 0.5738], ["Al", 0.6836, 0.9512, 0.0217], ["O", 0.8104, 0.1181, 0.7221], ["O", 0.1489, 0.296, 0.5396], ["Al", 0.831, 0.7781, 0.1987], ["O", 0.0774, 0.0699, 0.1287], ["O", 0.1883, 0.8787, 0.2745], ["O", 0.0534, 0.0148, 0.3983], ["O", 0.6988, 0.28, 0.0928], ["Al", 0.5716, 0.5306, 0.5475], ["Al", 0.008, 0.3933, 0.6397], ["O", 0.519, 0.639, 0.048], ["O", 0.2254, 0.4676, 0.372], ["O", 0.8026, 0.0037, 0.4536], ["Al", 0.0669, 0.8415, 0.3849], ["Al", 0.5791, 0.1689, 0.0472], ["O", 0.1429, 0.6918, 0.3811], ["O", 0.1068, 0.2664, 0.3033], ["Al", 0.7572, 0.1729, 0.8484], ["O", 0.4859, 0.6766, 0.7934], ["Al", 0.2164, 0.3132, 0.4096], ["O", 0.9568, 0.2947, 0.1439], ["O", 0.034, 0.4318, 0.928], ["O", 0.6684, 0.244, 0.5256], ["Al", 0.2201, 0.8242, 0.6657], ["O", 0.6282, 0.2245, 0.7725], ["Al", 0.201, 0.2292, 0.6677], ["O", 0.0247, 0.0838, 0.8532], ["Al", 0.3341, 0.4148, 0.82], ["O", 0.2783, 0.2452, 0.1603], ["Al", 0.6471, 0.2829, 0.2376], ["Al", 0.6897, 0.5648, 0.047], ["O", 0.4617, 0.2279, 0.9549], ["O", 0.2841, 0.0786, 0.9751], ["O", 0.3792, 0.8432, 0.9465], ["O", 0.7342, 0.9055, 0.18], ["O", 0.1994, 0.8876, 0.7968], ["O", 0.3833, 0.7937, 0.4099], ["O", 0.8515, 0.6507, 0.6027], ["Al", 0.2653, 0.5109, 0.231], ["Al", 0.8043, 0.5081, 0.6369], ["O", 0.2515, 0.0893, 0.6186], ["O", 0.6288, 0.8319, 0.9321], ["O", 0.1309, 0.8938, 0.0199], ["Al", 0.271, 0.7549, 0.3134], ["Al", 0.0255, 0.2667, 0.8809], ["O", 0.4857, 0.4219, 0.8133], ["O", 0.8711, 0.2624, 0.9122], ["O", 0.7044, 0.5405, 0.4661], ["Al", 0.1168, 0.2222, 0.1526], ["Ti", 0.7004, 0.9909, 0.3137], ["O", 0.2977, 0.393, 0.9643], ["Al", 0.2193, 0.8131, 0.9272], ["Al", 0.8362, 0.3231, 0.046], ["Al", 0.6997, 0.5373, 0.3116], ["O", 0.5207, 0.6771, 0.5555], ["O", 0.9715, 0.8397, 0.2341], ["O", 0.2013, 0.6606, 0.9534], ["O", 0.0827, 0.7227, 0.692], ["Ti", 0.5355, 0.7738, 0.4095], ["O", 0.0101, 0.0773, 0.5984], ["O", 0.4722, 0.4178, 0.5427], ["Al", 0.139, 0.0241, 0.5316], ["Al", 0.7462, 0.9186, 0.5731], ["O", 0.3306, 0.6541, 0.2199], ["Al", 0.499, 0.7439, 0.9353], ["Al", 0.4128, 0.0008, 0.9406], ["O", 0.9041, 0.2272, 0.413], ["O", 0.8769, 0.8933, 0.6727], ["O", 0.5591, 0.649, 0.3122], ["Al", 0.0878, 0.9179, 0.1627], ["O", 0.7832, 0.6926, 0.0811], ["O", 0.5624, 0.93, 0.3505], ["O", 0.9092, 0.467, 0.7467], ["O", 0.6356, 0.5029, 0.176], ["O", 0.8698, 0.3919, 0.5587], ["O", 0.8005, 0.6666, 0.3074], ["O", 0.7069, 0.1406, 0.2804], ["O", 0.0726, 0.2861, 0.7373], ["Al", 0.4041, 0.036, 0.6571], ["Al", 0.4829, 0.5838, 0.186], ["Al", 0.9547, 0.767, 0.624], ["O", 0.2886, 0.6815, 0.6418], ["Al", 0.9409, 0.0359, 0.7291], ["O", 0.3538, 0.2521, 0.3926], ["O", 0.9452, 0.7857, 0.469], ["O", 0.443, 0.0653, 0.8017], ["O", 0.1573, 0.8743, 0.5328], ["O", 0.4802, 0.1628, 0.5974], ["O", 0.8343, 0.9005, 0.9765], ["O", 0.819, 0.4727, 0.0097], ["Al", 0.4327, 0.7355, 0.6583], ["Al", 0.4753, 0.23, 0.8028], ["O", 0.7038, 0.0995, 0.9671], ["O", 0.155, 0.4853, 0.1286], ["Al", 0.4116, 0.2909, 0.2514], ["Al", 0.4969, 0.2815, 0.4826], ["Al", 0.1072, 0.5486, 0.4252], ["Al", 0.3096, 0.2363, 0.0116], ["Ti", 0.9566, 0.3378, 0.2975], ["Al", 0.1252, 0.0536, 0.9766], ["O", 0.6585, 0.5152, 0.6792], ["O", 0.5325, 0.0108, 0.0455]]}, "run_times": ["r²SCAN and HSE06 on the channel's crystal in our DFT code (4 atoms): 11 s on 16 vCPUs (Intel Xeon).", "melt and quench of the insulator on the channel with PET-MAD, 10 runs (302 atoms): 1,320 to 2,757 s each on 16 vCPUs (AMD EPYC).", "r²SCAN relaxation of the stack in our DFT code, 10 runs (392 atoms): 227 to 658 s each on 16 vCPUs (AMD EPYC, Intel Xeon).", "melt, quench and vibrations of the glass with PET-MAD, on its energy's gradient, 6 runs (125 atoms): 5,654 to 5,824 s each on 4 vCPUs (AMD EPYC).", "r²SCAN relaxation of the glass in our DFT code, 6 runs (125 atoms): 121 to 263 s each on 16 vCPUs (AMD EPYC, Intel Xeon).", "levels of the glass in our DFT code, once with HSE06 and twice with dielectric-dependent PBE0, 6 runs (125 atoms): 168 to 220 s each on 16 vCPUs (AMD EPYC)."]}